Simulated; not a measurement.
{"material": "amorphous Al₀.₅Ti₀.₅O₁.₅N₀.₁₇ on monolayer MoS₂", "family": "amorphous insulators on monolayer channels", "design": {"channel": "MoS2", "host": "Ti", "guest": "Al", "share": 0.5, "nitrogen": 0.1}, "what": "one cell of amorphous Al₀.₅Ti₀.₅O₁.₅N₀.₁₇", "formula": "Al21Ti21N7O63", "method": "Quenched from the melt with the learned potential PET-MAD, which also gave the vibrations, and relaxed with its cell in r²SCAN (our DFT code). The gap with vibrations is from one snapshot, so its difference from the gap at rest is noisy. A gap is at Γ. It passes over one filled level for every 20 anions, and up to as many empty ones that are spread over fewer than ten atoms. The optical permittivity is from r²SCAN in VASP.", "check_against_measurements": {"summary": "This method failed its check, against 20 barriers for holes by photoemission on MoS₂ and WS₂ of one or more layers. A change of insulator was 1.31 eV off (root mean square), where 0.5 was allowed and predicting no change gives 1.28. The values were 1.0 eV off, and the worst, one each of TiO₂ and ZnO, 2.5 eV. Three changes of channel on silica were 0.95 eV off, against 0.57. Six conduction edges by internal photoemission were from 0.4 eV too low to 1.4 eV too high. These figures are from before hydrogen was tethered to the anions in the melt. The channel's gap, which the barrier for electrons subtracts, is unchecked, as are the density, the permittivity and the bonds.", "properties": {}}, "caveats": ["By our own rule, a cell is partly crystallised if its cations' strongest Bragg peak is over half a perfect crystal's. Glassy ones have 0.15 to 0.4 of it, and some lie between.", "The hybrid's gaps of these glasses can miss those of real films by about 2 eV either way. Silica's is 9.9 eV against a measured 8.9 (Afanas'ev and Stesmans, 2000)."], "quench_ps": 14.1, "partly_crystallised": false, "density_g_cm3": 3.246, "optical_permittivity_zz": 4.082, "gap_ev": {"r2scan": 3.078, "hse06": 4.254, "dielectric_dependent_pbe0": 4.971, "dielectric_dependent_pbe0_with_vibrations": 4.839}, "cations": {"Al": {"anions_around": 4.238, "median_bond_angstrom": 1.804}, "Ti": {"anions_around": 5.476, "median_bond_angstrom": 1.955}}, "largest_force_left_ev_angstrom": 0.043, "structure_from_learned_potential": {"lattice_angstrom": [[11.114, 0.0, 0.0], [0.0, 11.114, 0.0], [0.0, 0.0, 11.114]], "sites_fractional": [["N", 0.7218, 0.6977, 0.5557], ["O", 0.6119, 0.678, 0.0819], ["Ti", 0.8485, 0.8368, 0.5777], ["Ti", 0.0784, 0.5653, 0.442], ["Al", 0.8476, 0.2345, 0.898], ["O", 0.5527, 0.2319, 0.693], ["O", 0.344, 0.4347, 0.1695], ["Al", 0.1235, 0.9835, 0.0281], ["Al", 0.7941, 0.0057, 0.3861], ["O", 0.4571, 0.6563, 0.904], ["Al", 0.3319, 0.8302, 0.1255], ["O", 0.5581, 0.8506, 0.2667], ["O", 0.1766, 0.3236, 0.9243], ["Al", 0.6927, 0.1421, 0.1546], ["Al", 0.7326, 0.6344, 0.1737], ["Al", 0.3309, 0.3568, 0.8659], ["Ti", 0.1802, 0.8854, 0.7847], ["O", 0.3206, 0.8874, 0.4434], ["Al", 0.4553, 0.1221, 0.7532], ["O", 0.3347, 0.2081, 0.8092], ["O", 0.284, 0.4477, 0.7474], ["O", 0.6011, 0.4604, 0.1265], ["Ti", 0.2095, 0.3909, 0.6209], ["Ti", 0.3012, 0.1269, 0.2243], ["O", 0.9212, 0.2308, 0.5624], ["O", 0.6941, 0.0964, 0.3105], ["O", 0.8493, 0.8613, 0.751], ["Al", 0.7977, 0.588, 0.4474], ["O", 0.7745, 0.8464, 0.4022], ["O", 0.1971, 0.033, 0.892], ["O", 0.7696, 0.3267, 0.7687], ["O", 0.3191, 0.4199, 0.5065], ["O", 0.4632, 0.8574, 0.0342], ["O", 0.8641, 0.0074, 0.5318], ["Ti", 0.6146, 0.7465, 0.4116], ["Ti", 0.0492, 0.0468, 0.2968], ["Ti", 0.8625, 0.3141, 0.4325], ["O", 0.0055, 0.7299, 0.1567], ["O", 0.7907, 0.2258, 0.0587], ["O", 0.0904, 0.4964, 0.5911], ["O", 0.6908, 0.5586, 0.8779], ["Al", 0.6677, 0.9958, 0.9081], ["O", 0.7817, 0.7871, 0.1749], ["O", 0.1913, 0.6824, 0.455], ["N", 0.4623, 0.402, 0.9491], ["O", 0.8003, 0.4442, 0.5127], ["Ti", 0.1531, 0.1803, 0.8263], ["Ti", 0.4857, 0.8098, 0.8641], ["O", 0.0426, 0.0029, 0.7185], ["O", 0.8635, 0.597, 0.7462], ["Ti", 0.161, 0.8392, 0.4651], ["O", 0.7905, 0.0794, 0.8566], ["O", 0.4075, 0.0306, 0.6327], ["O", 0.7829, 0.3532, 0.2717], ["O", 0.9947, 0.9241, 0.9589], ["Al", 0.4638, 0.4739, 0.4857], ["Al", 0.5742, 0.2074, 0.3624], ["N", 0.6803, 0.5969, 0.326], ["Al", 0.6441, 0.4379, 0.2787], ["O", 0.3348, 0.6892, 0.1829], ["N", 0.1396, 0.0712, 0.1623], ["Ti", 0.0186, 0.1027, 0.5827], ["O", 0.2142, 0.2376, 0.3117], ["O", 0.4474, 0.1083, 0.3557], ["O", 0.9928, 0.7956, 0.5438], ["O", 0.6846, 0.2405, 0.4882], ["O", 0.1394, 0.2257, 0.6634], ["O", 0.3662, 0.1978, 0.0987], ["O", 0.3451, 0.9551, 0.2226], ["O", 0.4929, 0.635, 0.4831], ["Al", 0.0641, 0.4132, 0.9941], ["Ti", 0.0693, 0.7246, 0.9874], ["Al", 0.0769, 0.3059, 0.2876], ["Ti", 0.3976, 0.8792, 0.6054], ["O", 0.534, 0.3788, 0.3782], ["O", 0.1085, 0.0416, 0.465], ["Al", 0.2547, 0.5619, 0.1657], ["Ti", 0.4572, 0.3418, 0.107], ["O", 0.6649, 0.0096, 0.0691], ["Al", 0.4443, 0.9461, 0.3529], ["O", 0.9039, 0.7032, 0.9535], ["Al", 0.8523, 0.3669, 0.1145], ["O", 0.1189, 0.745, 0.83], ["O", 0.147, 0.5305, 0.2837], ["O", 0.217, 0.8611, 0.6283], ["Al", 0.8204, 0.469, 0.83], ["Ti", 0.6151, 0.8438, 0.1117], ["O", 0.8967, 0.979, 0.2652], ["Al", 0.9274, 0.9949, 0.835], ["O", 0.5314, 0.8806, 0.484], ["N", 0.1208, 0.5656, 0.0455], ["O", 0.0771, 0.8686, 0.322], ["O", 0.3447, 0.8679, 0.8023], ["O", 0.9647, 0.1926, 0.3233], ["O", 0.6641, 0.8325, 0.9054], ["O", 0.0065, 0.4008, 0.3945], ["Ti", 0.662, 0.324, 0.6331], ["O", 0.1957, 0.8406, 0.0412], ["O", 0.0186, 0.3695, 0.1502], ["O", 0.5668, 0.4722, 0.62], ["Ti", 0.5561, 0.544, 0.9746], ["Ti", 0.8021, 0.7165, 0.8363], ["Al", 0.5803, 0.6361, 0.6225], ["O", 0.8475, 0.5312, 0.1373], ["O", 0.5778, 0.2441, 0.1981], ["O", 0.5316, 0.0183, 0.8415], ["Ti", 0.9178, 0.804, 0.2806], ["O", 0.5148, 0.7618, 0.6962], ["N", 0.9074, 0.3916, 0.9449], ["N", 0.9379, 0.638, 0.362], ["O", 0.9928, 0.1638, 0.8746], ["Ti", 0.0043, 0.568, 0.1955]]}, "structure_after_r2scan": {"lattice_angstrom": [[11.007, 0.043, -0.068], [0.043, 11.008, 0.002], [-0.068, 0.002, 11.306]], "sites_fractional": [["N", 0.7244, 0.6986, 0.5509], ["O", 0.6079, 0.6803, 0.0826], ["Ti", 0.8487, 0.837, 0.5776], ["Ti", 0.0823, 0.5622, 0.4391], ["Al", 0.8466, 0.2351, 0.9002], ["O", 0.5541, 0.2303, 0.6907], ["O", 0.3454, 0.431, 0.172], ["Al", 0.1216, 0.9841, 0.0258], ["Al", 0.7953, 0.0041, 0.3858], ["O", 0.451, 0.6582, 0.906], ["Al", 0.3329, 0.83, 0.1261], ["O", 0.5576, 0.8533, 0.268], ["O", 0.1759, 0.3238, 0.9241], ["Al", 0.6946, 0.1432, 0.1573], ["Al", 0.729, 0.6351, 0.1737], ["Al", 0.3289, 0.3586, 0.8656], ["Ti", 0.1797, 0.8834, 0.7822], ["O", 0.3204, 0.8897, 0.4458], ["Al", 0.456, 0.1223, 0.7522], ["O", 0.3355, 0.2094, 0.8083], ["O", 0.2811, 0.4499, 0.7485], ["O", 0.6008, 0.4608, 0.1259], ["Ti", 0.2106, 0.3906, 0.6221], ["Ti", 0.3019, 0.1263, 0.2227], ["O", 0.9215, 0.2315, 0.559], ["O", 0.6953, 0.0974, 0.3105], ["O", 0.8479, 0.8616, 0.75], ["Al", 0.7994, 0.5895, 0.4436], ["O", 0.777, 0.8443, 0.3997], ["O", 0.1959, 0.0318, 0.8918], ["O", 0.7701, 0.3263, 0.7687], ["O", 0.3207, 0.4186, 0.5101], ["O", 0.4619, 0.8612, 0.0345], ["O", 0.8625, 0.0066, 0.5304], ["Ti", 0.6161, 0.7482, 0.4096], ["Ti", 0.0518, 0.0462, 0.297], ["Ti", 0.8618, 0.313, 0.4287], ["O", 0.0067, 0.7307, 0.156], ["O", 0.7896, 0.2258, 0.0598], ["O", 0.0895, 0.4959, 0.5876], ["O", 0.6872, 0.5583, 0.8835], ["Al", 0.6673, 0.9976, 0.9126], ["O", 0.7801, 0.7884, 0.1744], ["O", 0.1961, 0.6796, 0.4536], ["N", 0.4612, 0.4004, 0.9508], ["O", 0.8032, 0.4451, 0.5073], ["Ti", 0.1535, 0.1801, 0.8256], ["Ti", 0.4857, 0.8112, 0.8654], ["O", 0.0415, 0.0001, 0.7172], ["O", 0.8523, 0.5969, 0.7466], ["Ti", 0.1616, 0.8366, 0.468], ["O", 0.7885, 0.0805, 0.8587], ["O", 0.406, 0.0314, 0.6335], ["O", 0.7821, 0.3531, 0.27], ["O", 0.9915, 0.9255, 0.9575], ["Al", 0.4653, 0.4746, 0.4858], ["Al", 0.574, 0.2084, 0.362], ["N", 0.6787, 0.5985, 0.3241], ["Al", 0.6411, 0.438, 0.2773], ["O", 0.3392, 0.6881, 0.1832], ["N", 0.1363, 0.0703, 0.1611], ["Ti", 0.0206, 0.1033, 0.5831], ["O", 0.2144, 0.2339, 0.3114], ["O", 0.4469, 0.1091, 0.3547], ["O", 0.9944, 0.7935, 0.5454], ["O", 0.6845, 0.2402, 0.4872], ["O", 0.1392, 0.2249, 0.6645], ["O", 0.3641, 0.1951, 0.0963], ["O", 0.3432, 0.9531, 0.2253], ["O", 0.494, 0.6365, 0.4836], ["Al", 0.0633, 0.4119, 0.9962], ["Ti", 0.071, 0.7235, 0.989], ["Al", 0.0768, 0.3057, 0.2858], ["Ti", 0.4001, 0.8784, 0.605], ["O", 0.5331, 0.3801, 0.3774], ["O", 0.1082, 0.0413, 0.4668], ["Al", 0.2572, 0.5609, 0.1671], ["Ti", 0.4567, 0.339, 0.1056], ["O", 0.6636, 0.0119, 0.0707], ["Al", 0.4427, 0.9464, 0.3552], ["O", 0.9064, 0.6984, 0.9524], ["Al", 0.8502, 0.3682, 0.114], ["O", 0.1201, 0.7445, 0.8333], ["O", 0.1501, 0.5291, 0.2825], ["O", 0.2205, 0.8549, 0.6285], ["Al", 0.8155, 0.4692, 0.8329], ["Ti", 0.6137, 0.847, 0.1151], ["O", 0.8973, 0.9797, 0.2664], ["Al", 0.9263, 0.9961, 0.8327], ["O", 0.533, 0.882, 0.4839], ["N", 0.1232, 0.5644, 0.0482], ["O", 0.0796, 0.8679, 0.3239], ["O", 0.345, 0.8693, 0.8028], ["O", 0.965, 0.1933, 0.3227], ["O", 0.6656, 0.8334, 0.9085], ["O", 0.0084, 0.4012, 0.3911], ["Ti", 0.6647, 0.3215, 0.6321], ["O", 0.1957, 0.8405, 0.0426], ["O", 0.0184, 0.3688, 0.1497], ["O", 0.5707, 0.4719, 0.6178], ["Ti", 0.5524, 0.5461, 0.977], ["Ti", 0.8014, 0.7198, 0.8383], ["Al", 0.5846, 0.6376, 0.62], ["O", 0.8471, 0.5333, 0.1388], ["O", 0.577, 0.2447, 0.1997], ["O", 0.5307, 0.019, 0.8435], ["Ti", 0.92, 0.8038, 0.2784], ["O", 0.5181, 0.7612, 0.6979], ["N", 0.9047, 0.3926, 0.948], ["N", 0.9401, 0.6389, 0.3587], ["O", 0.9918, 0.1646, 0.8699], ["Ti", 0.0048, 0.5679, 0.1962]]}, "run_times": ["r²SCAN and HSE06 on the channel in our DFT code, 2 runs (3 to 12 atoms): 8 to 30 s each on 16 vCPUs (AMD EPYC, Intel Xeon).", "melt, quench and vibrations of the glass with PET-MAD, 6 runs (112 atoms): 2,227 to 2,305 s each on 4 vCPUs (AMD EPYC).", "r²SCAN relaxation of the glass in our DFT code, 6 runs (112 atoms): 220 to 938 s each on 16 vCPUs (AMD EPYC).", "levels of the glass in our DFT code, once with HSE06 and twice with dielectric-dependent PBE0, 6 runs (112 atoms): 280 to 652 s each on 16 vCPUs (AMD EPYC).", "melt and quench of the film with PET-MAD, 16 runs (140 atoms): 2,239 to 4,542 s each on 4 vCPUs (AMD EPYC).", "relaxation of the sheet on the film with PET-MAD and D3, 16 runs (176 atoms): 409 to 1,082 s each on 4 vCPUs (AMD EPYC).", "r²SCAN+rVV10 relaxation of the stack in our DFT code, 16 runs (176 atoms): 71 to 265 s each on 16 vCPUs (AMD EPYC, Intel Xeon)."]}